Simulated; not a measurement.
{"formula": "Ti4C2BiSb", "space_group": "P-6m2", "property": "electric field gradients and quadrupole couplings", "method": {"name": "r²SCAN", "program": "dft", "known_error": "In our tests on 74 crystals, 83 quadrupole couplings of various elements lay typically 10% from the measured ones, and within 25% four times in five, though small ones can be far off."}, "notes": ["The gradients are for atoms at rest. Vzz is the tensor's principal value of largest size. A coupling is the size of eQVzz/h, for the isotope's tabulated quadrupole moment Q (Stone, IAEA, INDC(NDS)-0833, 2021, and for Bi arXiv:2503.19488). A site's number counts its element's sites in the structure's order. The gradients are calculated with harder PAW data than usual, which can change the gradients at elements other than Bi by about a tenth.", "Spin–orbit coupling is left out, which can move the gradients at and beside Bi and Sb. In our tests it moved some heavy elements' by next to nothing, and Bi's in Bi₂Se₃ by over half."], "caution": "Some of these results are doubtful; see the notes after them.", "structure": {"cell": {"a": 3.265, "c": 13.349}, "sites": [["Ti", "2g", 0, 0, 0.3363], ["Ti", "2h", "1/3", "2/3", 0.1772], ["C", "2i", "2/3", "1/3", 0.2549], ["Bi", "1a", 0, 0, 0], ["Sb", "1d", "1/3", "2/3", 0.5]], "relaxed_in": "r²SCAN", "starting_structure": "a calculated one from the Open Quantum Materials Database"}, "values": {"sites": {"Ti1": {"Vzz_1e21_V_per_m2": 1.65, "asymmetry": 0.0, "isotope": "49Ti", "quadrupole_coupling_size_MHz": 9.87, "highest_NQR_line_MHz": 2.12}, "Ti2": {"Vzz_1e21_V_per_m2": 2.89, "asymmetry": 0.0, "isotope": "49Ti", "quadrupole_coupling_size_MHz": 17.3, "highest_NQR_line_MHz": 3.7}, "C": {"Vzz_1e21_V_per_m2": 0.23, "asymmetry": 0.0}, "Bi": {"Vzz_1e21_V_per_m2": -61.5, "asymmetry": 0.0, "Vzz_axis": "along c", "isotope": "209Bi", "quadrupole_coupling_size_MHz": 627, "highest_NQR_line_MHz": 105}, "Sb": {"Vzz_1e21_V_per_m2": -28.2, "asymmetry": 0.0, "isotope": "121Sb", "quadrupole_coupling_size_MHz": 370, "highest_NQR_line_MHz": 111}}}, "ground_state": {"method": "r²SCAN", "program": "dft", "energy_above_hull_meV_per_atom": 47, "magnetic_order": "none"}, "notes_on_the_results": {"notes": ["By Löwdin's projections, Bi's p orbital along the axis of Vzz holds 1.40 electrons, and the two across it 1.07 each on average. These counts move charge from anions to cations, so they compare only between sites with like neighbours, and to about 0.03 electron. In our tests such counts followed large changes of a gradient, but not always those of about 10%.", "At Ti1, Ti2, C and Sb, a coarser mesh of k-points may change the gradient by up to a quarter, or by 0.04 × 10²¹ V/m² where it is small."]}, "run_times": {"this_property": ["r²SCAN single point with electric field gradients (8 atoms, 3,750 k-points, 800 eV cutoff): 25 s on 16 vCPUs (AMD EPYC).", "r²SCAN single point with electric field gradients (8 atoms, 1,805 k-points, 800 eV cutoff): 65 s on 4 vCPUs (AMD EPYC).", "r²SCAN single point (8 atoms, 900 k-points): 24 s on 4 vCPUs (AMD EPYC).", "Together these used 13 vCPU-minutes."]}}